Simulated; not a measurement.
{"formula": "TiMo3Ga2C2", "space_group": "P3m1", "property": "Bader charges", "method": {"name": "r²SCAN, with Bader's analysis of the density", "program": "our DFT code", "known_error": "In our tests on over 100 crystals, our DFT code's and VASP's mean charges of an element differed by 0.01 e in the median, and by about 0.3 e at most, in perchlorates, where our DFT code's match a calculation with all the electrons."}, "notes": ["Sites are numbered by element in the order of the structure's list, and are given only where an element's atoms differ by 0.05 e or more.", "A Bader charge is not an oxidation state: in a salt it's usually smaller, and in an alloy it also counts how the atoms share the space.", "Our own script averages the atoms' charges, and gives any maximum of the density on a bond between two like atoms of a non-metal or metalloid to those atoms.", "Electrons between the atoms, as in an electride, count as an atom's unless the density has a maximum there."], "values": {"mean_charges_e": {"Ti": 1.49, "Mo": 0.84, "Ga": -0.41, "C": -1.6}, "charges_of_unlike_sites_e": {"Mo1": 0.82, "Mo2": 0.83, "Mo3": 0.87, "Ga1": -0.27, "Ga2": -0.56, "C1": -1.46, "C2": -1.73}, "mean_basin_volumes_Å3": {"Ti": 9.5, "Mo": 13.9, "Ga": 17.4, "C": 10.0}}, "structure": {"cell": {"a": 3.052, "c": 13.115}, "sites": [["Ti", "1a", 0, 0, 0], ["Mo", "1a", 0, 0, 0.3251], ["Mo", "1b", "1/3", "2/3", 0.5036], ["Mo", "1b", "1/3", "2/3", 0.8238], ["Ga", "1a", 0, 0, 0.663], ["Ga", "1b", "1/3", "2/3", 0.1643], ["C", "1c", "2/3", "1/3", 0.4139], ["C", "1c", "2/3", "1/3", 0.9136]], "relaxed_in": "r²SCAN", "starting_structure": "a calculated one from the Open Quantum Materials Database"}, "ground_state": {"method": "r²SCAN", "program": "our DFT code", "energy_above_hull_meV_per_atom": 69, "magnetic_order": "none"}, "run_times": {"this_property": ["Our DFT code, r²SCAN single point with Bader charges (8 atoms, 972 k-points): 44 s on 4 vCPUs (Intel Xeon)."]}}